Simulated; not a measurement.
{"formula": "C9H15BN8", "space_group": "P-1", "property": "band gap", "method": {"name": "HSE06, without phonons or spin–orbit coupling, but for the values that name the coupling", "program": "dft", "known_error": "In our tests on crystals of molecules or rare-gas atoms, HSE06's gap was 2 to 4.6 eV narrower than our G₀W₀'s and 3.8 narrower than one measured band gap, though 0.3 above one edge of absorption."}, "notes": ["HSE06's band edges were sought on its k-mesh, at points where the ground state's bands lie at or near their edges, and where its own levels pointed to a narrower gap. So a place that symmetry doesn't fix is usually taken from those bands, and is only rough.", "Coordinates of k are in the reciprocal axes of the conventional cell."], "structure": {"cell": {"a": 6.949, "b": 8.809, "c": 10.023, "alpha": 83.29, "beta": 88.76, "gamma": 86.66}, "sites": [["C", "2i", 0.0564, 0.3235, 0.2902], ["C", "2i", 0.1048, 0.31, 0.6649], ["C", "2i", 0.155, 0.1557, 0.8902], ["C", "2i", 0.171, 0.4521, 0.1216], ["C", "2i", 0.2383, 0.0153, 0.9335], ["C", "2i", 0.2631, 0.0503, 0.7122], ["C", "2i", 0.2712, 0.93, 0.3287], ["C", "2i", 0.3998, 0.7312, 0.432], ["C", "2i", 0.4086, 0.8043, 0.8199], ["H", "2i", 0.0488, 0.6934, 0.3516], ["H", "2i", 0.0364, 0.7487, 0.6451], ["H", "2i", 0.0842, 0.2414, 0.9455], ["H", "2i", 0.1323, 0.4107, 0.713], ["H", "2i", 0.1832, 0.3148, 0.5694], ["H", "2i", 0.1985, 0.5077, 0.0216], ["H", "2i", 0.2038, 0.0436, 0.3064], ["H", "2i", 0.2575, 0.9538, 0.0327], ["H", "2i", 0.2972, 0.0279, 0.6101], ["H", "2i", 0.3127, 0.7136, 0.8537], ["H", "2i", 0.4608, 0.6455, 0.5078], ["H", "2i", 0.4232, 0.5076, 0.6964], ["H", "2i", 0.4591, 0.7928, 0.718], ["H", "2i", 0.4859, 0.3966, 0.8799], ["H", "2i", 0.5309, 0.7988, 0.887], ["B", "2i", 0.4577, 0.5662, 0.2335], ["N", "2i", 0.0279, 0.3602, 0.1566], ["N", "2i", 0.1729, 0.1751, 0.7525], ["N", "2i", 0.2064, 0.3857, 0.3371], ["N", "2i", 0.2796, 0.4691, 0.2267], ["N", "2i", 0.304, 0.9522, 0.8208], ["N", "2i", 0.313, 0.8404, 0.2337], ["N", "2i", 0.3216, 0.868, 0.4541], ["N", "2i", 0.3969, 0.7115, 0.3017]], "relaxed_in": "r²SCAN+rVV10", "starting_structure": "a measured one from the Crystallography Open Database"}, "values": {"band_gap_eV": 5.88, "gap_type": "indirect", "valence_top_at": "zone-boundary point k = (0, 0, 0.5)", "conduction_bottom_at": "near k = (−0.37, 0.04, 0.29)", "least_direct_gap_eV": 5.92, "least_direct_gap_at": "near k = (−0.18, 0.1, 0.37)", "band_gap_with_spin_orbit_eV": 5.88}, "ground_state": {"method": "r²SCAN+rVV10", "program": "dft", "energy_above_hull_meV_per_atom": 252, "band_gap_eV": 4.95, "magnetic_order": "none"}, "notes_on_the_results": {"notes": ["Spin–orbit coupling doesn't change the gap in r²SCAN on this structure, and so is taken not to change HSE06's."]}, "run_times": {"this_property": ["HSE06 single point with band energies (66 atoms, 12 k-points, bands at 8 k-points): 52 s on 32 vCPUs (Intel Xeon).", "r²SCAN single point, 2 runs (66 atoms): 7 s (18 k-points) and 29 s (72 k-points) on 16 vCPUs (Intel Xeon).", "r²SCAN single point with band energies, 3 runs (66 atoms, 18 k-points): from 10 s (bands at 15 k-points) to 40 s (bands at 96 k-points) on 16 vCPUs (Intel Xeon), summing to 72 s.", "r²SCAN+SOC single point with band energies (66 atoms, 18 k-points, with a search for the band edges over many further k-points): 54 s on 16 vCPUs (Intel Xeon).", "Together these used 71 vCPU-minutes.", "Of these, the runs added for a study of the band edges with spin–orbit coupling (methods run: r²SCAN, r²SCAN+SOC) used 43 vCPU-minutes.", "A calculation may also rest on runs that weren't added for it."]}}